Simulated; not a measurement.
{"about": "The threshold displacement energy is the least kinetic energy that one atom of a crystal has to be given for a defect to be left behind. It decides which ions and electrons damage the crystal in plasma etching, ion implantation and electron microscopy, and it depends strongly on the direction of the kick. This record gathers one atom's thresholds in all the directions that were calculated, each of which has a record of its own. Simulators of implantation and radiation damage take the mean over directions. The damage may be among any of the crystal's elements, and not only the struck one.", "case": "O, bonded to 4 Hf, in HfO2 (monoclinic baddeleyite structure)", "method": "Born–Oppenheimer molecular dynamics in r²SCAN, in VASP (plane waves to 400 eV, the PAW files Hf_pv, O_GW_new, the Γ point alone, no spin, and Gaussian smearing of 0.1 eV), in a cell of 192 atoms at the lattice constants of r²SCAN. One atom of the relaxed crystal is given the kick, and our own velocity Verlet integrator moves the atoms on VASP's forces. Friction on the half of the atoms that lie farthest from the kick stands in for the rest of the crystal. A trajectory ends once every atom is back on a site of its own element, though not necessarily its first one, or once the damage has stopped changing. What is left is then relaxed, and counts as damage if an atom is still out of place and the cell lies over 0.5 eV above the perfect one. The kick is raised in strides of 20%, or more while no atom gets far, and the first stride that leaves damage is halved. Where an atom first went over 1.8 bonds and came back, at under two thirds of the threshold, the kicks 9.5% on either side are tried too.", "limits": "The nuclei are classical and start at rest, with no thermal or zero-point motion, which would blur the threshold. The electrons stay in their lowest state without spin, so excited states and doping play no part. The cell as a whole is neutral, though a vacancy and an interstitial in it can take opposite charges. Damage counts as lasting if it's still there at the end, however small the barrier to its healing, so much of it may not survive at room temperature. A stronger kick doesn't always leave more damage, and a narrow window of damage can be missed between the kicks that were tried, or below them.", "tests_of_the_method": "The cell's size, the friction and the rules for ending a trajectory were tested without DFT, on 180 thresholds in eight classical models of Si, diamond, SiC, GaN, CdTe, quartz and MgO, against longer runs in cells of about 4,000 atoms with no friction, and with the damage relaxed in both. Of the thresholds for any damage, 60% were the same and 86% within 20%, but 8% differed by over a factor of 1.5, and those for a vacancy and an interstitial did about as well. In the same models a search in steps of 9.5% found a lower window of damage in a tenth of the cases, a median 30% lower. The PAW files' errors at short range are from two free atoms' energy in r²SCAN, in VASP at 400 eV, less that with all electrons, in PySCF. Of 24 relaxed vacancy–interstitial pairs that were drawn at random (in Al2O3, AlN, GaAs, Ge, MgO, Si3N4, SiC, SiGe, SiO2), and run for 0.5 ps at about 250 K, 24 lasted. ", "lab_check": "In oxides this method missed its check against measurements. It sets r²SCAN's least threshold for a vacancy and an interstitial, over 10 to 16 directions, against one study's least threshold for each atom, as measured by irradiation with electrons: Al in Al2O3, 16.4 against 18 eV (−9%, Radiation Effects 74, 181 (1983)); O in Al2O3, 21.6 against 76 eV (−72%, Radiation Effects 74, 181 (1983)); O in MgO, 19.7 against 49 eV (−60%, J. Chem. Phys. 90, 807 (1989)). Other measurements for O in Al2O3 run from 40 to 90 eV. The median error is 60%, against a pass mark of 25%. Of the 3 pairs whose measured values differ by a factor of 1.5 or more, 3 are in the right order, against a mark of 80%, and the error in their log ratios is 81% of those ratios' size, against a mark of 50%. That is 3 of the 6 atoms that were planned, and the rest were left out for their cost and their little use in chips. Our damage may be among any element and has to last only a picosecond or less, whereas a measurement is put down to one element, and sees only defects that last far longer. The cause of the miss isn't known. These lowest pairs were each run for 0.5 ps at about 280 K and at 890 K. That of O in Al2O3 healed in one of its two runs, but the next lowest, at 23.7 eV, lasted, as did the other two.", "crystal_in_r²SCAN": {"name": "HfO2 (monoclinic baddeleyite structure)", "axes_in_which_directions_are_indexed_Å": {"a": [5.091, 0.0, -0.01], "b": [0.0, 5.159, 0.0], "c": [-0.857, 0.0, 5.198]}, "volume_per_atom_Å³": 11.37, "masses_Da": {"Hf": 178.49, "O": 16.0}, "shortest_distance_between_the_supercell's_images_Å": 13.4, "the_struck_atom's_bonds_Å": {"Hf": [2.13, 2.15, 2.23, 2.24]}, "the_struck_atom's_Bader_charge": -1.35, "mean_Bader_charges": {"Hf": 2.63, "O": -1.32}}, "threshold_in_r²SCAN_for_any_lasting_damage": {"least_found": {"eV": 13.7, "direction": "random direction 1, along [0.99 −1 −0.94], 71° from pointing at a bonded neighbour"}, "mean_over_random_directions": {"eV": 29.6, "standard_error_eV": 3.8, "standard_error_as_percent": 13, "directions": 6}}, "threshold_in_r²SCAN_for_a_vacancy_and_an_interstitial": {"least_found": {"eV": 13.7, "direction": "random direction 1, along [0.99 −1 −0.94], 71° from pointing at a bonded neighbour"}, "mean_over_random_directions": {"eV": 29.6, "standard_error_eV": 3.8, "standard_error_as_percent": 13, "directions": 6}}, "by_direction_in_r²SCAN": [{"direction": "about 3° off [1 0 0], 61° from pointing at a bonded neighbour", "unit_vector": [0.999, 0.041, 0.031], "for_any_lasting_damage_eV": 41.0, "for_a_vacancy_and_an_interstitial_eV": 41.0}, {"direction": "about 3° off [0 1 0], 48° from pointing at a bonded neighbour", "unit_vector": [-0.052, 0.999, 0.007], "for_any_lasting_damage_eV": 23.7, "for_a_vacancy_and_an_interstitial_eV": 23.7, "doubts": ["Some of these results are doubtful; see the notes after them."], "notes_on_the_results": {"doubts": ["At 24.8 eV the total energy drifted by +0.9 eV, or 4% of the kick."]}}, {"direction": "about 3° off [0 0 1], 50° from pointing at a bonded neighbour", "unit_vector": [-0.115, -0.021, 0.993], "for_any_lasting_damage_eV": 19.7, "for_a_vacancy_and_an_interstitial_eV": 19.7, "doubts": ["Some of these results are doubtful; see the notes after them."], "notes_on_the_results": {"doubts": ["At 20.6 eV the total energy drifted by +1.4 eV, or 7% of the kick."]}}, {"direction": "about 3° off [−1 0 0], 43° from pointing at a bonded neighbour", "unit_vector": [-0.999, -0.019, 0.051], "for_any_lasting_damage_eV": 19.7, "for_a_vacancy_and_an_interstitial_eV": 19.7, "doubts": ["Some of these results are doubtful; see the notes after them."], "notes_on_the_results": {"doubts": ["At 20.6 eV the total energy drifted by +0.7 eV, or 3% of the kick."]}}, {"direction": "about 3° off the line of one of its bonds, towards that neighbour, 3° from pointing at a bonded neighbour", "unit_vector": [0.254, -0.714, 0.652], "for_any_lasting_damage_eV": 34.2, "for_a_vacancy_and_an_interstitial_eV": 34.2, "doubts": ["Some of these results are doubtful; see the notes after them."], "notes_on_the_results": {"doubts": ["At 32.6 eV a Hf–O distance fell to 1.20 Å, where these PAW files put two free atoms' energy 2.7 eV (8% of the kick) over that with all electrons.", "At 35.7 eV a Hf–O distance fell to 1.18 Å, where these PAW files put two free atoms' energy 3.1 eV (9% of the kick) over that with all electrons."]}}, {"direction": "about 3° off the line of one of its bonds, away from that neighbour, 43° from pointing at a bonded neighbour", "unit_vector": [-0.248, 0.686, -0.684], "for_any_lasting_damage_eV": 34.2, "for_a_vacancy_and_an_interstitial_eV": 34.2}, {"direction": "random direction 1, along [0.99 −1 −0.94], 71° from pointing at a bonded neighbour", "unit_vector": [0.634, -0.56, -0.533], "for_any_lasting_damage_eV": 13.7, "for_a_vacancy_and_an_interstitial_eV": 13.7, "doubts": ["Some of these results are doubtful; see the notes after them."], "notes_on_the_results": {"doubts": ["At 13.1 eV the total energy drifted by +0.7 eV, or 5% of the kick.", "At 14.3 eV the total energy drifted by +1.6 eV, or 11% of the kick."]}}, {"direction": "random direction 2, along [1 0.07 0.37], 61° from pointing at a bonded neighbour", "unit_vector": [0.925, 0.066, 0.375], "for_any_lasting_damage_eV": 26.0, "for_a_vacancy_and_an_interstitial_eV": 26.0}, {"direction": "random direction 3, along [1 0.58 −0.25], 31° from pointing at a bonded neighbour", "unit_vector": [0.851, 0.482, -0.208], "for_any_lasting_damage_eV": 34.2, "for_a_vacancy_and_an_interstitial_eV": 34.2}, {"direction": "random direction 4, along [−1 0.34 0.28], 20° from pointing at a bonded neighbour", "unit_vector": [-0.919, 0.302, 0.255], "for_any_lasting_damage_eV": 28.4, "for_a_vacancy_and_an_interstitial_eV": 28.4, "doubts": ["Some of these results are doubtful; see the notes after them."], "notes_on_the_results": {"doubts": ["At 27.1 eV a Hf–O distance fell to 1.32 Å, where these PAW files put two free atoms' energy 1.1 eV (4% of the kick) over that with all electrons.", "At 29.7 eV a Hf–O distance fell to 1.30 Å, where these PAW files put two free atoms' energy 1.3 eV (4% of the kick) over that with all electrons."]}}, {"direction": "random direction 5, along [0.17 −1 0.28], 30° from pointing at a bonded neighbour", "unit_vector": [0.117, -0.956, 0.268], "for_any_lasting_damage_eV": 34.2, "for_a_vacancy_and_an_interstitial_eV": 34.2}, {"direction": "random direction 6, along [−0.2 −0.29 −1], 33° from pointing at a bonded neighbour", "unit_vector": [-0.025, -0.278, -0.96], "for_any_lasting_damage_eV": 41.0, "for_a_vacancy_and_an_interstitial_eV": 41.0}], "structures": {"about": "Lengths are in Å, positions are Cartesian, and atoms are counted from 0.", "primitive_cell": {"symbols": ["Hf", "Hf", "Hf", "Hf", "O", "O", "O", "O", "O", "O", "O", "O"], "cell": [[5.0915, 0.0, -0.0104], [0.0, 5.1587, 0.0], [-0.8572, 0.0, 5.1976]], "positions": [[0.4599, 0.216, 4.1151], [3.7744, 4.9427, 1.0721], [3.3457, 2.7954, 3.6709], [0.8885, 2.3634, 1.5163], [0.2476, 3.8289, 0.1092], [3.9866, 1.3299, 5.078], [4.4152, 1.2495, 2.4792], [-0.181, 3.9092, 2.708], [2.0543, 0.856, 0.8077], [2.1799, 4.3027, 4.3795], [2.6085, 3.4354, 1.7807], [1.6257, 1.7234, 3.4065]]}, "struck_atom_of_the_primitive_cell": 4, "supercell_in_primitive_vectors": [[2, 0, 2], [1, -1, -2], [2, 2, 0]], "struck_atom_of_the_supercell": {"number": 4, "starts_at": [0.249, 3.829, 0.11]}}, "run_times": ["a leg of a r²SCAN trajectory in VASP, 149 runs (192 atoms): 476 to 7,572 s each on 32 vCPUs (AMD EPYC, Intel Xeon).", "r²SCAN relaxation after a trajectory, in VASP, 13 runs (192 atoms): 708 to 1,972 s each on 32 vCPUs (AMD EPYC, Intel Xeon)."]}